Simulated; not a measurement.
{"formula": "Cs2SrP2O7", "space_group": "C2/c", "property": "relaxed structure and formation energy", "method": {"name": "r²SCAN", "program": "dft", "known_error": "On oxides and halides in our tests, it missed measured formation enthalpies by 0.07 eV per atom and volumes by 1% on average. Its competing phases and elements may have used any of our builds. Put on one zero, their energies agreed within 0.13 meV per atom in nine of ten, but about one magnetic run in fifty ended in another state."}, "notes": ["The hull is built from a list of measured and predicted phases of these elements, in the same method. Most of those were relaxed by a learned potential and then loosely by DFT, which in a few left the potential's cell as it was.", "A label such as O1 counts that element's sites, in the structure's order.", "The formation energy is relative to bcc Cs, fcc Sr (ferromagnetic in r²SCAN, unlike the real metal; the moments lower that metal by about 8 meV per Sr atom), black P (measured enthalpies usually start from red P or else from white P, which lies higher) and O₂ molecules.", "Our list of phases has no other structure of this formula, so none was compared.", "The gap in r²SCAN is typically 20 to 30% too narrow, by our tests."], "caution": "Some of these results are doubtful; see the notes after them.", "structure": {"cell": {"a": 10.58, "b": 6.079, "c": 13.522, "beta": 106.37}, "sites": [["Cs", "8f", 0.144, 0.2737, 0.6666], ["Sr", "4c", 0.25, 0.25, 0], ["P", "8f", 0.0351, 0.232, 0.3676], ["O", "4e", 0, 0.3278, 0.25], ["O", "8f", 0.0975, 0.2096, 0.1099], ["O", "8f", 0.1059, 0.0132, 0.3699], ["O", "8f", 0.1208, 0.4145, 0.4281]], "relaxed_in": "r²SCAN", "before_relaxation": {"source": "a measured one from the Crystallography Open Database", "space_group": "C2/c", "cell": {"a": 10.528, "b": 6.081, "c": 13.464, "beta": 105.15}, "sites": [["Cs", "8f", 0.139, 0.2424, 0.6655], ["Sr", "4c", 0.25, 0.25, 0], ["P", "8f", 0.0386, 0.251, 0.3669], ["O", "4e", 0, 0.34, 0.25], ["O", "8f", 0.099, 0.25, 0.113], ["O", "8f", 0.105, 0.034, 0.372], ["O", "8f", 0.126, 0.445, 0.415]]}}, "values": {"formation_energy_eV_per_atom": -2.721, "energy_above_hull_meV_per_atom": 0, "cohesive_energy_eV_per_atom": 5.21, "band_gap_eV": 5.73, "gap_is_direct": true, "least_direct_gap_eV": 5.73, "density_g_per_cm3": 4.2, "volume_Å3_per_atom": 17.38, "magnetic_order": "none", "dimensions_of_bonding": 3, "is_polar": false, "nearest_neighbours_Å": {"P–O": 1.52, "Sr–O": 2.49, "Cs–O": 3.04}, "neighbours": {"Cs": "10 O at 3.04 to 3.46 Å [1 more O at 3.67 Å]", "Sr": "6 O (2 at 2.49, 2 at 2.50 and 2 at 2.54 Å) [SrO₆ octahedron, angles 85 to 95°]", "P": "4 O (3 at 1.52 and 1 at 1.63 Å)", "O1": "2 P at 1.63 Å (138° apart) and 2 Cs at 3.23 Å", "O2, O3 and O4": "1 P at 1.52 Å, 1 Sr at 2.49 to 2.54 Å and 3 Cs at 3.04 to 3.46 Å"}, "shortest_distances_of_other_pairs_Å": {"Cs–P": 3.51}, "lowest_mixture_of_other_formulas": [{"formula": "Cs5P3O10", "space_group": "C2/c", "share_of_atoms": 0.5, "formation_energy_eV_per_atom": -2.429, "structure_is_by_analogy": true}, {"formula": "Sr3(PO4)2", "space_group": "R-3m", "share_of_atoms": 0.361, "formation_energy_eV_per_atom": -3.162, "structure_is_from": "the Materials Project"}, {"formula": "CsPO3", "space_group": "P2_1/c", "share_of_atoms": 0.139, "formation_energy_eV_per_atom": -2.452, "structure_is_from": "the Materials Project"}], "energy_above_that_mixture_meV_per_atom": -24}, "measured": ["Measured at an unlisted temperature: a = 10.528 Å, b = 6.081 Å, c = 13.464 Å and β = 105.15° (Izvestiya Akademii Nauk SSSR, Neorganicheskie Materialy 27, 2370, 1991; COD 1535726). The relaxed volume is 0.3% larger. In the measured cell, the relaxed fractional coordinates put every atom within 0.28 Å of its measured place.", "Measured: volume 17.33 Å³/atom (diffraction)."], "notes_on_the_results": {"notes": ["DFT reaches this structure both by itself and after a learned potential has taken the relaxation's first steps. Its relaxation looked for no distortion of lower symmetry, except any that an order of spins or orbitals brings. A separate calculation of its harmonic phonons, in the same method, gave an imaginary mode. That may mean that the crystal would distort at 0 K. These values are for the structure as given.", "Through its 6 O, Sr shares corners with 6 P. Through its 4 O, P shares corners with 3 Sr and 1 P (P–O–P 138°). That count leaves out Cs.", "The relaxed crystal is itself among the listed phases, one from the Materials Project, and the Materials Project or the COD lists a sample in its space group.", "No moments survive from a start with parallel spins.", "The band gap is direct, at Γ."]}, "run_times": {"relaxation_and_ground_state": ["r²SCAN single point, 2 runs (24 atoms): 9 s (30 k-points, spin-polarised) and 10 s (100 k-points) on 16 vCPUs (AMD EPYC).", "r²SCAN single point (24 atoms, 24 k-points, spin-polarised): 17 s on 4 vCPUs (AMD EPYC).", "r²SCAN relaxation, 2 runs (24 atoms, 7 steps): 10 s (15 k-points) and 14 s (30 k-points) on 16 vCPUs (AMD EPYC).", "r²SCAN single point with band energies (24 atoms, 30 k-points, bands at 64 k-points): 14 s on 16 vCPUs (AMD EPYC).", "r²SCAN single point with band energies (24 atoms, 30 k-points, bands at 5 k-points): 23 s on 4 vCPUs (AMD EPYC).", "Together these used 18 vCPU-minutes."]}}